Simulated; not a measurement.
{"formula": "SrPu(BO3)2", "space_group": "R-3", "property": "relaxed structure and formation energy", "method": {"name": "r²SCAN+U (U = 1 eV on Pu)", "program": "dft", "known_error": "On 18 oxides and halides of Np and Pu in our tests, each left out of the fit of its elements' energies, it missed measured formation enthalpies by 0.04 eV per atom on average, but, partly against estimated enthalpies, it put some halides 0.05 to 0.27 too low."}, "notes": ["A learned potential took the relaxation's first steps, and DFT finished it. No distortion of lower symmetry was looked for, except any that an order of spins or orbitals brings, so the crystal may be unstable against one.", "The values with spin–orbit coupling rest on a further run, with no atom moved and the spins started along c. All the others leave it out.", "The hull is built from a list of measured and predicted phases of these elements, in the same method. Most of those were relaxed by a learned potential and then loosely by DFT, which in a few left the potential's cell as it was.", "The energies of the metals with a U, and of O₂, F₂ and Cl₂, each have a shift that is fitted to measured formation enthalpies.", "The density takes Pu's mass number as 244.", "The formation energy is relative to fcc Sr (ferromagnetic in r²SCAN, unlike the real metal; the moments lower that metal by about 8 meV per Sr atom), Pu's fitted energy, α-rhombohedral B and O₂'s fitted energy.", "Our list of phases has no other structure of this formula, so none was compared.", "The moments on plutonium are the spins alone, without the orbital moment, which opposes the spin and is usually as large or larger. The real moments on plutonium, and their order, may be quite different, or they may vanish.", "Plutonium has no stable isotope, so this crystal is radioactive.", "The formation energy isn't corrected for spin–orbit coupling.", "In our tests on NpO₂ and PuO₂, the gap in r²SCAN+U was 0.9 to 1.4 eV too narrow (against the measured gaps in McCleskey et al., J. Appl. Phys. 113, 013515, 2013).", "r²SCAN+U can choose the wrong magnetic order, or give one to a crystal that really has none."], "caution": "Some of these results are doubtful; see the notes after them.", "values": {"formation_energy_eV_per_atom": -3.138, "energy_above_hull_meV_per_atom": 51, "band_gap_eV": 1.9, "gap_is_direct": false, "least_direct_gap_eV": 1.97, "density_g_per_cm3": 5.62, "volume_Å3_per_atom": 13.26, "magnetic_order": "ferromagnetic", "kind_of_order_is_decided_in_this_method": false, "net_moment_μB_per_formula_unit": 4.0, "band_gap_with_spin_orbit_eV": 1.99, "dimensions_of_bonding": 3, "is_polar": false, "nearest_neighbours_Å": {"B–O": 1.38, "Pu–O": 2.25, "Sr–O": 2.54}, "neighbours": {"Sr": "6 O at 2.54 Å [SrO₆ octahedron, angles 86 to 94°]", "Pu": "6 O at 2.25 Å [PuO₆ octahedron, angles 86 to 94°]", "B": "3 O at 1.38 Å", "O": "1 B at 1.38 Å, 1 Pu at 2.25 Å and 1 Sr at 2.54 Å"}, "lowest_mixture_of_other_formulas": [{"formula": "SrB2O4", "space_group": "P2_1/c", "share_of_atoms": 0.7, "formation_energy_eV_per_atom": -3.008, "structure_is_by_analogy": true}, {"formula": "PuO2", "space_group": "Fm-3m", "share_of_atoms": 0.3, "formation_energy_eV_per_atom": -3.613, "structure_is_from": "the Materials Project"}], "energy_above_that_mixture_meV_per_atom": 51}, "structure": {"cell": {"a": 5.09, "c": 17.736}, "sites": [["Sr", "3a", 0, 0, 0], ["Pu", "3b", 0, 0, 0.5], ["B", "6c", 0, 0, 0.2441], ["O", "18f", 0.0315, 0.2849, 0.2445]], "relaxed_in": "r²SCAN+U (U = 1 eV on Pu)", "before_relaxation": {"source": "a calculated one from the Alexandria database", "space_group": "R-3", "cell": {"a": 5.159, "c": 17.573}, "sites": [["Sr", "3a", 0, 0, 0], ["Pu", "3b", 0, 0, 0.5], ["B", "6c", 0, 0, 0.2424], ["O", "18f", 0.0342, 0.2843, 0.2434]]}}, "notes_on_the_results": {"notes": ["Through its 6 O, Sr shares corners with 6 Pu and 6 B. Through its 6 O, Pu shares corners with 6 Sr and 6 B. Through its 3 O, B shares corners with 3 Sr and 3 Pu.", "The SrB₂O₄ in the mixture lies 7 meV per atom below a measured form, which is in space group Pbcn (COD 2004652).", "The magnetic order is undecided, since the lowest states are too close to rank with confidence.", "Occupations of the f shells' natural orbitals, out of 1 for each spin, with U = 1 eV on Pu: Pu, majority 0.99 × 4, 0.16 × 2, 0.09 and minority 0.12 × 2, 0.09, 0.03 × 3, 0.00. These 5f orbitals are found without spin–orbit coupling, which would mix them, so the real states are combinations of them.", "The electrons with a U may settle in several states, and this is the lowest that a search found in this cell.", "The band gap is indirect, from a point near k = (0.7, −0.35, 0.07) to Γ. Both edges of the gap belong to the majority spin. The least direct gap within one spin lies at a point near k = (0.7, −0.35, 0.07). Here k is in the reciprocal axes of the conventional cell."]}, "run_times": {"relaxation_and_ground_state": ["The learned potential PET-OMat, first guess at the structure, which DFT may not use (10 atoms): 7 s on 4 vCPUs (Intel Xeon).", "r²SCAN+U single point, 11 runs (spin-polarised): from 13 s (10 atoms, 50 k-points, light settings) to 45 s (10 atoms, 256 k-points, light settings) on 4 vCPUs (Intel Xeon), summing to 5.0 min.", "r²SCAN+U single point, 7 runs (spin-polarised): from 8 s (20 atoms, 64 k-points, light settings) to 65 s (40 atoms, 100 k-points) on 16 vCPUs, summing to 3.2 min.", "r²SCAN+U search for the lowest filling of the orbitals, 2 runs (10 atoms, 25 k-points, spin-polarised, light settings): 15 to 25 s each on 4 vCPUs (Intel Xeon).", "r²SCAN+U relaxation (10 atoms, 81 k-points, spin-polarised, 9 steps): 44 s on 16 vCPUs (Intel Xeon).", "r²SCAN+U single point with band energies, 3 runs (10 atoms, 400 k-points, spin-polarised): from 21 s (bands at 15 k-points) to 27 s (bands at 92 k-points) on 16 vCPUs (Intel Xeon), summing to 70 s.", "r²SCAN+U single point with band energies (10 atoms, 4×4×4 k-mesh, bands at 15 k-points, spin-polarised): 37 s on 4 vCPUs (Intel Xeon).", "r²SCAN+U+SOC single point with band energies (10 atoms, 4×4×4 k-mesh, bands at 15 k-points): 37 s on 16 vCPUs (Intel Xeon).", "Together these used 1.9 vCPU-hours."]}}